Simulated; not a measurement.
{"formula": "Zn2TiO4", "space_group": "P4_322", "property": "shifts of the vibrations at Γ with pressure", "method": {"name": "harmonic modes at Γ, from force constants by perturbation theory in r²SCAN, in cells with 2% less and more volume, with the shape and atoms relaxed", "program": "The DFT code, with our own scripts for the modes and their slopes", "known_error": "In our tests on 14 insulators without moments, half of 62 measured slopes, all under 10 cm⁻¹ per GPa, were met within 0.4, and nine in ten within 1.1."}, "notes": ["A Grüneisen parameter is −d ln ν/d ln V, and a slope is that times the frequency over the bulk modulus, both at zero pressure and 0 K.", "In our tests, two codes' Grüneisen parameters differed by up to 0.15 for lines above 170 cm⁻¹, and mostly by up to 0.4 for those from 90 to 150, and none under 90 was compared. For a line near 90 cm⁻¹ that pressure softens fast, they were −5.9 and −4.4.", "Polar modes are taken at their transverse frequencies.", "The remaining notes are on the crystal's structure and ground state.", "The gap in r²SCAN is typically 20 to 30% too narrow, by our tests."], "structure": {"cell": {"a": 5.999, "c": 8.38}, "sites": [["Zn", "4a", 0, 0.2432, 0], ["Zn", "4c", 0.2534, 0.2534, 0.625], ["Ti", "4b", 0.5, 0.2376, 0], ["O", "8d", 0.0244, 0.2646, 0.2503], ["O", "8d", 0.265, 0.4844, 0.0168]], "relaxed_in": "r²SCAN", "starting_structure": "a measured one from the Crystallography Open Database"}, "values": {"highest_mode_slope_cm-1_per_GPa": 4.4, "highest_mode_gruneisen_parameter": 1.11, "least_gruneisen_parameter_of_modes_from_50_cm-1": 0.1, "modes": [{"frequency_cm-1": 87, "symmetry": "E", "allowed_in": "Raman and infrared", "gruneisen_parameter": 1.8, "slope_cm-1_per_GPa": 0.9, "kinetic_energy_and_motion": "Zn 69%, Ti 26%"}, {"frequency_cm-1": 88, "symmetry": "B1", "allowed_in": "Raman", "gruneisen_parameter": 1.5, "slope_cm-1_per_GPa": 0.7, "kinetic_energy_and_motion": "Zn 85%"}, {"frequency_cm-1": 91, "symmetry": "A2", "allowed_in": "infrared", "gruneisen_parameter": 1.8, "slope_cm-1_per_GPa": 0.9, "kinetic_energy_and_motion": "Zn 64%, Ti 27%"}, {"frequency_cm-1": 93, "symmetry": "B2", "allowed_in": "Raman", "gruneisen_parameter": 1.2, "slope_cm-1_per_GPa": 0.6, "kinetic_energy_and_motion": "Zn 52%, Ti 39%"}, {"frequency_cm-1": 113, "symmetry": "A1", "allowed_in": "Raman", "gruneisen_parameter": 0.1, "slope_cm-1_per_GPa": 0.1, "kinetic_energy_and_motion": "Zn 85%"}, {"frequency_cm-1": 114, "symmetry": "B1", "allowed_in": "Raman", "gruneisen_parameter": 0.2, "slope_cm-1_per_GPa": 0.1, "kinetic_energy_and_motion": "Zn 63%, Ti 27%"}, {"frequency_cm-1": 126, "symmetry": "A2", "allowed_in": "infrared", "gruneisen_parameter": 2.0, "slope_cm-1_per_GPa": 1.4, "kinetic_energy_and_motion": "Zn 69%, Ti 20%"}, {"frequency_cm-1": 129, "symmetry": "E", "allowed_in": "Raman and infrared", "gruneisen_parameter": 2.5, "slope_cm-1_per_GPa": 1.8, "kinetic_energy_and_motion": "Zn 74%, Ti 22%"}, {"frequency_cm-1": 133, "symmetry": "B2", "allowed_in": "Raman", "gruneisen_parameter": 2.1, "slope_cm-1_per_GPa": 1.6, "kinetic_energy_and_motion": "Zn 82%"}, {"frequency_cm-1": 150, "symmetry": "A2", "allowed_in": "infrared", "gruneisen_parameter": 0.5, "slope_cm-1_per_GPa": 0.4, "kinetic_energy_and_motion": "Zn 87%"}, {"frequency_cm-1": 151, "symmetry": "E", "allowed_in": "Raman and infrared", "gruneisen_parameter": 1.1, "slope_cm-1_per_GPa": 0.9, "kinetic_energy_and_motion": "Zn 89%"}, {"frequency_cm-1": 154, "symmetry": "E", "allowed_in": "Raman and infrared", "gruneisen_parameter": 1.1, "slope_cm-1_per_GPa": 0.9, "kinetic_energy_and_motion": "Zn 76%, Ti 16%"}, {"frequency_cm-1": 162, "symmetry": "A1", "allowed_in": "Raman", "gruneisen_parameter": 2.0, "slope_cm-1_per_GPa": 1.8, "kinetic_energy_and_motion": "Zn 79%, Ti 19%"}, {"frequency_cm-1": 164, "symmetry": "B2", "allowed_in": "Raman", "gruneisen_parameter": 1.5, "slope_cm-1_per_GPa": 1.4, "kinetic_energy_and_motion": "Zn 75%, Ti 19%"}, {"frequency_cm-1": 169, "symmetry": "E", "allowed_in": "Raman and infrared", "gruneisen_parameter": 1.3, "slope_cm-1_per_GPa": 1.2, "kinetic_energy_and_motion": "Zn 82%"}, {"frequency_cm-1": 169, "symmetry": "B1", "allowed_in": "Raman", "gruneisen_parameter": 1.1, "slope_cm-1_per_GPa": 1.1, "kinetic_energy_and_motion": "Zn 90%"}, {"frequency_cm-1": 200, "symmetry": "A2", "allowed_in": "infrared", "gruneisen_parameter": 1.26, "slope_cm-1_per_GPa": 1.4, "kinetic_energy_and_motion": "O 50%, Zn 27%, Ti 24%"}, {"frequency_cm-1": 212, "symmetry": "E", "allowed_in": "Raman and infrared", "gruneisen_parameter": 1.95, "slope_cm-1_per_GPa": 2.3, "kinetic_energy_and_motion": "Zn 36%, O 35%, Ti 28%"}, {"frequency_cm-1": 237, "symmetry": "E", "allowed_in": "Raman and infrared", "gruneisen_parameter": 1.9, "slope_cm-1_per_GPa": 2.5, "kinetic_energy_and_motion": "O 56%, Zn 27%, Ti 17%"}, {"frequency_cm-1": 243, "symmetry": "A2", "allowed_in": "infrared", "gruneisen_parameter": 1.78, "slope_cm-1_per_GPa": 2.4, "kinetic_energy_and_motion": "O 71%, Zn 20%; stretches Zn–O"}, {"frequency_cm-1": 243, "symmetry": "B2", "allowed_in": "Raman", "gruneisen_parameter": 1.41, "slope_cm-1_per_GPa": 1.9, "kinetic_energy_and_motion": "Zn 55%, Ti 43%"}, {"frequency_cm-1": 270, "symmetry": "B1", "allowed_in": "Raman", "gruneisen_parameter": 1.25, "slope_cm-1_per_GPa": 1.9, "kinetic_energy_and_motion": "Zn 37%, O 32%, Ti 31%"}, {"frequency_cm-1": 272, "symmetry": "A2", "allowed_in": "infrared", "gruneisen_parameter": 2.51, "slope_cm-1_per_GPa": 3.8, "kinetic_energy_and_motion": "O 40%, Zn 35%, Ti 25%"}, {"frequency_cm-1": 276, "symmetry": "E", "allowed_in": "Raman and infrared", "gruneisen_parameter": 2.1, "slope_cm-1_per_GPa": 3.2, "kinetic_energy_and_motion": "O 61%, Zn 36%; stretches Zn–O"}, {"frequency_cm-1": 283, "symmetry": "A1", "allowed_in": "Raman", "gruneisen_parameter": 1.38, "slope_cm-1_per_GPa": 2.2, "kinetic_energy_and_motion": "O 49%, Ti 36%, Zn 15%"}, {"frequency_cm-1": 287, "symmetry": "B2", "allowed_in": "Raman", "gruneisen_parameter": 1.94, "slope_cm-1_per_GPa": 3.1, "kinetic_energy_and_motion": "O 95%; stretches Zn–O"}, {"frequency_cm-1": 298, "symmetry": "B1", "allowed_in": "Raman", "gruneisen_parameter": 1.64, "slope_cm-1_per_GPa": 2.7, "kinetic_energy_and_motion": "O 91%; stretches Zn–O"}, {"frequency_cm-1": 299, "symmetry": "E", "allowed_in": "Raman and infrared", "gruneisen_parameter": 1.31, "slope_cm-1_per_GPa": 2.2, "kinetic_energy_and_motion": "O 57%, Ti 32%"}, {"frequency_cm-1": 300, "symmetry": "A1", "allowed_in": "Raman", "gruneisen_parameter": 1.87, "slope_cm-1_per_GPa": 3.1, "kinetic_energy_and_motion": "O 66%, Ti 19%; stretches Zn–O"}, {"frequency_cm-1": 301, "symmetry": "A2", "allowed_in": "infrared", "gruneisen_parameter": 2.23, "slope_cm-1_per_GPa": 3.7, "kinetic_energy_and_motion": "O 56%, Zn 26%, Ti 18%; stretches Zn–O"}, {"frequency_cm-1": 304, "symmetry": "B2", "allowed_in": "Raman", "gruneisen_parameter": 1.87, "slope_cm-1_per_GPa": 3.2, "kinetic_energy_and_motion": "O 89%; stretches Zn–O"}, {"frequency_cm-1": 332, "symmetry": "E", "allowed_in": "Raman and infrared", "gruneisen_parameter": 1.54, "slope_cm-1_per_GPa": 2.9, "kinetic_energy_and_motion": "O 89%; stretches Zn–O"}, {"frequency_cm-1": 353, "symmetry": "E", "allowed_in": "Raman and infrared", "gruneisen_parameter": 1.73, "slope_cm-1_per_GPa": 3.4, "kinetic_energy_and_motion": "O 80%; stretches Zn–O"}, {"frequency_cm-1": 360, "symmetry": "A1", "allowed_in": "Raman", "gruneisen_parameter": 1.71, "slope_cm-1_per_GPa": 3.4, "kinetic_energy_and_motion": "O 92%; stretches Zn–O and Ti–O"}, {"frequency_cm-1": 361, "symmetry": "A2", "allowed_in": "infrared", "gruneisen_parameter": 1.13, "slope_cm-1_per_GPa": 2.3, "kinetic_energy_and_motion": "O 74%, Ti 19%; stretches Zn–O"}, {"frequency_cm-1": 365, "symmetry": "B2", "allowed_in": "Raman", "gruneisen_parameter": 1.35, "slope_cm-1_per_GPa": 2.7, "kinetic_energy_and_motion": "O 63%, Ti 23%"}, {"frequency_cm-1": 368, "symmetry": "E", "allowed_in": "Raman and infrared", "gruneisen_parameter": 0.91, "slope_cm-1_per_GPa": 1.9, "kinetic_energy_and_motion": "O 47%, Ti 42%"}, {"frequency_cm-1": 369, "symmetry": "B1", "allowed_in": "Raman", "gruneisen_parameter": 2.04, "slope_cm-1_per_GPa": 4.2, "kinetic_energy_and_motion": "O 74%, Ti 16%; stretches Zn–O and Ti–O"}, {"frequency_cm-1": 411, "symmetry": "A2", "allowed_in": "infrared", "gruneisen_parameter": 1.71, "slope_cm-1_per_GPa": 3.9, "kinetic_energy_and_motion": "O 86%; stretches Zn–O and Ti–O"}, {"frequency_cm-1": 413, "symmetry": "E", "allowed_in": "Raman and infrared", "gruneisen_parameter": 1.78, "slope_cm-1_per_GPa": 4.1, "kinetic_energy_and_motion": "O 72%, Ti 21%; stretches Zn–O"}, {"frequency_cm-1": 428, "symmetry": "E", "allowed_in": "Raman and infrared", "gruneisen_parameter": 1.14, "slope_cm-1_per_GPa": 2.7, "kinetic_energy_and_motion": "O 99%; stretches Ti–O"}, {"frequency_cm-1": 448, "symmetry": "B2", "allowed_in": "Raman", "gruneisen_parameter": 1.12, "slope_cm-1_per_GPa": 2.8, "kinetic_energy_and_motion": "O 66%, Ti 32%"}, {"frequency_cm-1": 458, "symmetry": "B1", "allowed_in": "Raman", "gruneisen_parameter": 1.58, "slope_cm-1_per_GPa": 4.0, "kinetic_energy_and_motion": "O 95%; stretches Zn–O and Ti–O"}, {"frequency_cm-1": 465, "symmetry": "A1", "allowed_in": "Raman", "gruneisen_parameter": 0.88, "slope_cm-1_per_GPa": 2.3, "kinetic_energy_and_motion": "O 97%"}, {"frequency_cm-1": 465, "symmetry": "E", "allowed_in": "Raman and infrared", "gruneisen_parameter": 1.76, "slope_cm-1_per_GPa": 4.6, "kinetic_energy_and_motion": "O 92%; stretches Zn–O and Ti–O"}, {"frequency_cm-1": 472, "symmetry": "B2", "allowed_in": "Raman", "gruneisen_parameter": 1.0, "slope_cm-1_per_GPa": 2.6, "kinetic_energy_and_motion": "O 74%, Ti 24%; stretches Ti–O"}, {"frequency_cm-1": 493, "symmetry": "B1", "allowed_in": "Raman", "gruneisen_parameter": 1.51, "slope_cm-1_per_GPa": 4.1, "kinetic_energy_and_motion": "O 89%; stretches Zn–O"}, {"frequency_cm-1": 504, "symmetry": "A2", "allowed_in": "infrared", "gruneisen_parameter": 1.96, "slope_cm-1_per_GPa": 5.5, "kinetic_energy_and_motion": "O 81%, Ti 16%; stretches Zn–O and Ti–O"}, {"frequency_cm-1": 509, "symmetry": "B1", "allowed_in": "Raman", "gruneisen_parameter": 1.75, "slope_cm-1_per_GPa": 5.0, "kinetic_energy_and_motion": "O 97%; stretches Zn–O"}, {"frequency_cm-1": 511, "symmetry": "A1", "allowed_in": "Raman", "gruneisen_parameter": 1.62, "slope_cm-1_per_GPa": 4.6, "kinetic_energy_and_motion": "O 98%; stretches Zn–O"}, {"frequency_cm-1": 519, "symmetry": "E", "allowed_in": "Raman and infrared", "gruneisen_parameter": 1.0, "slope_cm-1_per_GPa": 2.9, "kinetic_energy_and_motion": "O 86%"}, {"frequency_cm-1": 543, "symmetry": "B2", "allowed_in": "Raman", "gruneisen_parameter": 1.76, "slope_cm-1_per_GPa": 5.3, "kinetic_energy_and_motion": "O 94%; stretches Zn–O and Ti–O"}, {"frequency_cm-1": 548, "symmetry": "E", "allowed_in": "Raman and infrared", "gruneisen_parameter": 1.76, "slope_cm-1_per_GPa": 5.4, "kinetic_energy_and_motion": "O 91%; stretches Zn–O"}, {"frequency_cm-1": 556, "symmetry": "A2", "allowed_in": "infrared", "gruneisen_parameter": 1.74, "slope_cm-1_per_GPa": 5.4, "kinetic_energy_and_motion": "O 83%; stretches Ti–O and Zn–O"}, {"frequency_cm-1": 577, "symmetry": "E", "allowed_in": "Raman and infrared", "gruneisen_parameter": 1.55, "slope_cm-1_per_GPa": 5.0, "kinetic_energy_and_motion": "O 87%; stretches Ti–O and Zn–O"}, {"frequency_cm-1": 597, "symmetry": "A1", "allowed_in": "Raman", "gruneisen_parameter": 1.17, "slope_cm-1_per_GPa": 3.9, "kinetic_energy_and_motion": "O 89%; stretches Ti–O and Zn–O"}, {"frequency_cm-1": 640, "symmetry": "E", "allowed_in": "Raman and infrared", "gruneisen_parameter": 1.33, "slope_cm-1_per_GPa": 4.7, "kinetic_energy_and_motion": "O 90%; stretches Zn–O and Ti–O"}, {"frequency_cm-1": 652, "symmetry": "B1", "allowed_in": "Raman", "gruneisen_parameter": 0.99, "slope_cm-1_per_GPa": 3.6, "kinetic_energy_and_motion": "O 99%; stretches Ti–O"}, {"frequency_cm-1": 655, "symmetry": "B2", "allowed_in": "Raman", "gruneisen_parameter": 1.49, "slope_cm-1_per_GPa": 5.4, "kinetic_energy_and_motion": "O 90%; stretches Zn–O and Ti–O"}, {"frequency_cm-1": 689, "symmetry": "E", "allowed_in": "Raman and infrared", "gruneisen_parameter": 1.04, "slope_cm-1_per_GPa": 4.0, "kinetic_energy_and_motion": "O 94%; stretches Ti–O and Zn–O"}, {"frequency_cm-1": 711, "symmetry": "A1", "allowed_in": "Raman", "gruneisen_parameter": 1.11, "slope_cm-1_per_GPa": 4.4, "kinetic_energy_and_motion": "O 98%; stretches Zn–O and Ti–O"}], "bulk_modulus_GPa": 180, "percent_change_of_axes_for_1_percent_of_volume": {"a": 0.32, "c": 0.36}}, "measured": ["Measured on Zn2TiO4 (alloy, Fd-3m): bulk modulus 162 GPa (synchrotron XRD in a diamond-anvil cell)."], "ground_state": {"method": "r²SCAN", "program": "dft", "energy_above_hull_meV_per_atom": 13, "magnetic_order": "none"}, "notes_on_the_results": {"notes": ["A separate calculation of its harmonic spectrum, by frozen waves, found no imaginary mode at its own wavevectors."]}, "run_times": {"this_property": ["r²SCAN relaxation in a fixed cell, 5 runs (28 atoms, 150 k-points): from 20 s (2 steps) to 35 s (4 steps) on 16 vCPUs (AMD EPYC), summing to 2.4 min.", "r²SCAN DFPT Γ-point phonons with their ground state, 3 runs (28 atoms, 64 k-points): 1.7 to 2.0 min each on 16 vCPUs (AMD EPYC), summing to 5.5 min.", "Together these used 2.1 vCPU-hours."]}}